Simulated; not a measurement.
{"formula": "Ca2Ti3O8", "space_group": "P6_3mc", "property": "spontaneous polarisation and its reversal", "method": {"name": "r²SCAN, by the Berry phase along a path from a relaxed non-polar structure, at 0 K", "program": "The DFT code, with our own scripts for that structure, the path, the branch and the barrier", "known_error": "No measurement tests this route's polarisation, but those of 22 ferroelectric phases were typically 28% from the measured ones in our tests."}, "notes": ["The polarisation by this route is the change from the reference, a non-polar structure halfway to the reversed crystal, on the one branch that the Berry phase follows over 11 points of a path from there to the crystal, which are interpolated and not relaxed. It is the charge that this route carries, and one that moves other atoms, or turns whole molecules, can give another size or the opposite sign.", "The reference was relaxed with its symmetry held, and is given with its own axes, origin and order of sites.", "The ideal field comes from the path's steepest slope of the energy against the polarisation, with the whole crystal turning over at once. Real crystals switch at far lower fields, by moving the walls between domains, if they don't break down first.", "References were sought only in the crystal's primitive cell. An antipolar order that needs a larger cell wasn't tried, and could lie far lower, even below the crystal.", "The remaining notes are on the crystal's structure and ground state.", "The gap in r²SCAN is typically 20 to 30% too narrow, by our tests."], "caution": "Some of these results are doubtful; see the notes after them.", "values": {"spontaneous_polarisation_μC_per_cm2": null, "switching_barrier_upper_bound_meV_per_atom": 339, "polar_well_depth_upper_bound_meV_per_atom": 88.0, "ideal_switching_field_upper_bound_MV_per_cm": 810, "polarisation_by_this_route_μC_per_cm2": 17.8, "its_components_along_the_axes_μC_per_cm2": {"c": 17.8}, "quanta_between_branches_μC_per_cm2": {"c": 50.7}, "shifts_along_the_polarisation_Å": {"Ca1": 0.39, "Ca2": 0.1, "Ti": 0.05, "O1": -0.19, "O2": 0.0, "O3": -0.09, "O4": 0.15}, "reference_band_gap_eV": 3.04, "reference_energy_above_the_crystal_meV_per_atom": 88.0, "reference_structure": {"space_group": "C2/c", "cell": {"a": 7.548, "b": 10.45, "c": 10.348, "beta": 92.89}, "sites": [["Ca", "8f", 0.0844, 0.152, 0.0331], ["Ti", "4e", 0, 0.6498, 0.25], ["Ti", "8f", 0.189, 0.0819, 0.7483], ["O", "8f", 0.0427, 0.0105, 0.8654], ["O", "8f", 0.1056, 0.2371, 0.6449], ["O", "8f", 0.173, 0.4544, 0.8259], ["O", "8f", 0.196, 0.3277, 0.1309]]}}, "structure": {"cell": {"a": 6.039, "c": 10.481}, "sites": [["Ca", "2b", "1/3", "2/3", 0], ["Ca", "2b", "1/3", "2/3", 0.4056], ["Ti", "6c", 0.163, 0.837, 0.6846], ["O", "2a", 0, 0, 0.0859], ["O", "2b", "1/3", "2/3", 0.785], ["O", "6c", 0.1558, 0.8442, 0.2748], ["O", "6c", 0.4772, 0.5228, 0.5804]], "relaxed_in": "r²SCAN", "starting_structure": "a calculated one from the Materials Project"}, "ground_state": {"method": "r²SCAN", "program": "dft", "energy_above_hull_meV_per_atom": 116, "magnetic_order": "none"}, "notes_on_the_results": {"notes": ["The polarisation is given as this route's and not as the crystal's, since a path with a barrier of over 300 meV per atom doesn't show that a field could reverse the crystal.", "The shifts of the crystal's sites run from the reference to the crystal, and are measured from the mean of the O atoms. The largest shift in any direction is 1.33 Å, of Ca.", "The path has a hump, 42% of the way from the crystal to the reference. It may be far smaller or absent on a better path, and another route could be easier. Without the hump, the barrier would be the reference's own height.", "The path has a gap at every point that was calculated.", "The search went on to far references, which take a large shear, or a shift of over 1.2 Å for some atom or 0.56 Å as a root mean square. Their paths' values are printed only for comparison, since a real crystal may well not switch by so long a route.", "A far one, in space group C2/c, lies 96.6 meV per atom above the crystal. Its unrelaxed path's barrier is 201 meV per atom, and it carries 17.8 μC/cm².", "The remaining notes are on the crystal's structure and ground state.", "Another structure of this formula, one from the Materials Project in space group C2/m, lies 107 meV per atom below the crystal."]}, "run_times": {"this_property": ["r²SCAN relaxation, 4 runs (26 atoms): from 9 s (24 k-points, 2 steps) to 22 s (32 k-points, 11 steps) on 16 vCPUs (AMD EPYC), summing to 53 s.", "r²SCAN single point, 2 runs (26 atoms): 12 s (96 k-points) and 14 s (147 k-points) on 16 vCPUs (AMD EPYC).", "r²SCAN single point with band energies, 3 runs (26 atoms): from 8 s (24 k-points, bands at 14 k-points) to 14 s (30 k-points, bands at 67 k-points) on 16 vCPUs (AMD EPYC), summing to 36 s.", "r²SCAN single point with band energies, 2 runs (26 atoms): 16 s (30 k-points, bands at 5 k-points) and 20 s (24 k-points, bands at 8 k-points) on 4 vCPUs (AMD EPYC).", "r²SCAN single point with Berry-phase polarisation, 15 runs (26 atoms): from 17 s to 39 s (both of those: 48 k-points) on 4 vCPUs (AMD EPYC), summing to 8.0 min.", "r²SCAN single point with Berry-phase polarisation, 10 runs (26 atoms, 75 k-points): 10 to 17 s each on 16 vCPUs (AMD EPYC), summing to 2.4 min.", "Together these used 1.7 vCPU-hours."]}}